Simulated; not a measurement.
{"material": "Ni(111) on VN(001) (rock salt structure)", "family": "metal films on conducting carbides and nitrides", "design": {"metal": "Ni(111)", "substrate": "VN(001)"}, "method": "The DFT code. r²SCAN+rVV10 with PAW at 450 eV, with spin where the film is Fe, Co, Ni or Cr. A film of four planes (six for Ga, Sb and Bi) is strained to share a cell with the ceramic's slab, usually of up to 140 atoms. PET-MAD picks the best of 16 placings, and DFT relaxes the ceramic's upper half and the film's two nearest planes, with the rest of the film rigid. Each material's crystal and surface energy were calculated once beforehand, and aren't among a design's timed runs.", "check_against_measurements": {"summary": "The work of adhesion was compared with published wetting, mostly read at second hand (Samsonov 1980, Xiao 1996, Nicholas 1998, Frage 2002, and others). Nearly all is of liquid drops, whose works were divided by 0.78, the median ratio of the liquids' measured tensions to the calculated surface energies. Only six pairs on these crystals were scored, too few for a verdict. Changes between Ag, Cu, Co and Ni on TiN were 0.89 J/m² off, against 1.68 for predicting none. The one change of substrate was 2.7 J/m² off, against a single doubtful angle for Co on ZrN, so the least change is supported only for a change of metal. On TiN and TiC, Ag, Cu, Co and Sn came out 0.5 to 1.2 J/m² too high. Pairs that reacted in the laboratory or were disputed were left out, though some are allowed here, such as Co on TiC. The angle was not scored, and the height is unchecked. Those six are all on the rock salt structure. Two that were found later, Cu on Mo₂C and Ag on Ti₂SnC, were missed by 0.1 and 0.2 J/m². The second was calculated to wet fully, so its value is just twice silver's surface energy. The other structures are unchecked, as are films of Sb, Bi and compounds.", "properties": {"work of adhesion": {"bar": "missed, with an error in a change of 1.30 J/m² where at most 0.45 was allowed, on 4 independent changes where 8 were needed", "least_change_taken_as_resolved": "1.5 J/m²"}}}, "no_result": "The electrons did not reach self-consistency.", "run_times": ["search of a film's placings with PET-MAD (100 atoms): 124 s on 16 vCPUs (AMD EPYC).", "r²SCAN+rVV10 relaxation of a slab, with no result: 8,877 s on 16 vCPUs (AMD EPYC).", "r²SCAN+rVV10 relaxation of a slab, 2 runs (44 to 56 atoms): 61 to 210 s each on 16 vCPUs (AMD EPYC, Intel Xeon)."]}